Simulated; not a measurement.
{"formula": "EuAuAs", "space_group": "P6_3/mmc", "property": "surface energy and work function", "of": {"face": "(1 0 -1 0)", "termination": "AuAs, with 2 Eu at 1.29 Å beneath it as cut"}, "method": {"name": "r²SCAN on a slab", "program": "dft", "known_error": "In our r²SCAN tests on four faces of Fe and Ni, work functions were 0.25 to 1.0 eV too low, and Fe's mean surface energy matched measurement; other magnets' are untested."}, "notes": ["The slab was started in the crystal's magnetic order, and no other was tried at the face.", "The surface stress is rough: in our test on one face of a metal, it went from 0.8 to 1.9 N/m with the mesh and the thickness.", "The moments are sizes, for each element's outermost atoms, however deep those lie. Each is within a sphere whose radius is about 0.4 of its atom's shortest bond, so a change in that bond at the face changes the value by that alone.", "The cut breaks 10.9 Au–As (2.57 Å), 10.9 Eu–As (3.30 Å) and 10.9 Eu–Au (3.30 Å) bonds per nm², for the two new faces together.", "The slab is bare and stoichiometric. A learned potential (PET-OMat) chose its cut and starting positions, from which r²SCAN relaxed it. A reconstruction may have been missed, and no other thickness was tried.", "The values leave out spin–orbit coupling.", "The remaining notes are on the crystal's structure and ground state.", "r²SCAN puts Eu's filled 4f levels too high, which narrows the gap of a compound of divalent Eu or closes it, and its volume can be 5% too small.", "r²SCAN can choose the wrong magnetic order in a metal."], "structure": {"cell": {"a": 4.46, "c": 8.241}, "sites": [["Eu", "2a", 0, 0, 0], ["Au", "2c", "1/3", "2/3", 0.25], ["As", "2d", "1/3", "2/3", 0.75]], "relaxed_in": "r²SCAN", "starting_structure": "a calculated one from the Materials Project", "slab": {"atoms": 18, "thickness_A": 11.6, "surface_cell": {"a": 4.46, "b": 8.24, "gamma": 90.0}}}, "values": {"surface_energy_J_per_m2": 1.13, "work_function_eV": 4.62, "tensile_surface_stress_averaged_over_directions_N_per_m": 1.3, "outer_atoms_move_out_from_slab_middle_A": {"Au": 0.01, "As": -0.17}, "moment_within_spheres_of_topmost_atoms_μB": {"Eu": 6.77}, "their_moment_within_spheres_in_the_crystal_μB": {"Eu": 6.87}}, "ground_state": {"method": "r²SCAN", "program": "dft", "energy_above_hull_meV_per_atom": 0, "magnetic_order": "ferromagnetic"}, "notes_on_the_results": {"notes": ["Another cut of this face gives 1.09 J/m².", "The remaining notes are on the crystal's structure and ground state.", "Spin–orbit coupling takes the ground state's density of states at the Fermi level from 0.14 to 0.26 per eV per atom."]}, "run_times": {"this_property": ["The learned potential PET-OMat, first guess at the structure, which DFT may not use (6 atoms): 9 s on 4 vCPUs (AMD EPYC).", "The learned potential PET-OMat, screening and relaxations of candidate slabs, 3 runs (at most 96 atoms): from 32 s (1 face) to 3.8 min (13 faces) on 16 vCPUs (AMD EPYC), summing to 5.1 min.", "r²SCAN relaxation in a fixed cell, 4 runs (spin-polarised, cell with vacuum): from 56 s (18 atoms, 45 k-points, 5 steps) to 2.2 min (24 atoms, 36 k-points, 5 steps) on 16 vCPUs (AMD EPYC), summing to 6.0 min.", "r²SCAN single point, 6 runs (spin-polarised): from 39 s (6 atoms, 1,547 k-points) to 1.8 min (24 atoms, 91 k-points, cell with vacuum) on 16 vCPUs (AMD EPYC), summing to 7.4 min.", "r²SCAN single point (6 atoms, 1,495 k-points, spin-polarised): 4.0 min on 4 vCPUs (AMD EPYC).", "Together these used 5.2 vCPU-hours.", "These runs were for 4 cuts of its faces together."]}}